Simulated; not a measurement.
{"step": "Al(C2H5)Cl* → AlCl* + C2H5*", "face": "RuAl(100)", "about": "Part of a network of reactions for the thermal atomic layer deposition of RuAl on itself. The slab was cut from the crystal at rev-vdW-DF2's lattice (a = 2.993 Å), and is 8.8 Å thick, with its lowest 57% of atoms held and Al outermost. In rev-vdW-DF2 it had the lowest surface energy of 8 endings of 5 low-index faces that aren't polar, each in its smallest cell, at chemical potentials midway between those of the film's equilibria with its two neighbouring solids. In rev-vdW-DF2's tests of this slab with Cl, CO and an adatom, a finer k-mesh than the energies' moved an energy of adsorption by up to 0.02 eV (0.9%), a wider cell (where the site was the same) by 0.02 eV (0.9%), and more held layers by 0.02 eV (1.2%), where the percentages are of those energies' mean size.", "method": "Plane-wave PAW DFT in our DFT code. rev-vdW-DF2 made the structures and vibrations, from starts that learned potentials proposed, and r²SCAN+rVV10, optB88-vdW and RPBE are single points on those structures. optB88-vdW is close kin to rev-vdW-DF2, so their agreement shows little, and RPBE has no dispersion, so it binds large fragments too weakly. A star marks what is adsorbed. Each fragment is alone in its cell on a clean face, where a film that grows is crowded and rough. Energies are electronic, with no zero-point energy unless they say so. The slab is Al48Ru36, with its lowest 48 atoms held, in a cell of 1.07 nm² by 27.5 Å, with a dipole correction. Its k-mesh is 2×2 shifted for structures and 3×3 for energies, which are extrapolated from a Gaussian smearing of 0.2 eV. Each energy had a search for lower electronic states. rev-vdW-DF2's also tested for a magnet, and the other methods have spin only where it found one. Wavenumbers are with the slab held still, so by the reduced mass the stretch of a bond to one of its atoms is too low, by up to about half where that atom is much the lighter. Reactants and products are each at their lowest found, and apart, from runs that aren't among those timed here. Atoms count as bonded within 1.22 times the sum of their covalent radii plus 0.1 Å, and hollows of different stacking aren't told apart.", "search": "The learned potential PET-MAD began 18 scans and 40 guesses with the bonds half made, and refined the lowest, which it also tried at 24 other places. Another learned potential climbed from 32 copies of the lowest tops. DFT tried 4 of the lowest paths, and a lower one may exist. Moves between sites and conformers are taken to be faster than the step. One calculator jumped between all these structures, which is the likely cause of any warning on its trajectory's energy.", "known_errors": ["Against 15 barriers of small molecules on Ru, Rh, Ir and NiAl, derived from measurements (three are those of functionals that match molecular beams, one of them RPBE), the mean absolute error was 0.41 eV (46% of the mean size) in rev-vdW-DF2, 0.50 (55%) in r²SCAN+rVV10, 0.35 (39%) in optB88-vdW and 0.16 (18%) in RPBE. On average rev-vdW-DF2 put the 7 from the gas 0.56 eV (77%) too low, the 5 splittings on the surface 0.29 eV (31%) too low and the 3 recombinations 0.28 eV (22%) too high. In rev-vdW-DF2, 29 differences between them of over 0.2 eV (0.87 on average) were 58% off, and 86% had the right sign. So rev-vdW-DF2 missed our pass mark (0.2 eV and 25%, with differences under 50% off and 85% right in sign). RPBE met it. Trends between faces are barely tested. No measured case had a halogen, a precursor or a large ligand, or was on Mo or a silicide.", "In all 26 whole reactions that were checked against tabulated enthalpies (of metal halides, carbonyls and RuO₄), all four methods put the way from the gaseous precursor to the film too far uphill, by a mean 1.6 to 1.9 eV a molecule (47% to 57% of the mean size). Their spread doesn't show this error, and how it's shared among the steps is unknown.", "A random 162 steps were searched again on PET-MAD alone, about three times as hard and from another seed. In rev-vdW-DF2 its top was over 0.1 eV lower (about 14% of a typical barrier) in 24, and that much higher in 11. Only 10 of the lower ones were converged saddles that lead to the products, and those were at most 0.5 eV lower.", "As a test of the program alone, VASP made r²SCAN+rVV10 single points on the same structures for 1099 steps of smaller fragments without spin. Its barriers differed from our DFT code's by a mean 0.004 eV (0.6% of their mean size), and by at most 0.03."], "outcome": "The top is a saddle that was converged on DFT's forces, with a negative curvature along its mode. DFT relaxations from its two sides gave the structures before and after it. Those could stop at 0.05 eV/Å, so either may be a shelf and no true minimum.", "top_above_the_reactants_eV": {"rev-vdW-DF2": 0.56, "r²SCAN+rVV10": 0.96, "optB88-vdW": 0.51, "RPBE": 0.78, "range": "0.45 eV, 64% of their mean size (0.45 eV without RPBE)"}, "reaction_energy_eV": {"rev-vdW-DF2": 0.27, "r²SCAN+rVV10": 0.65, "optB88-vdW": 0.25, "RPBE": 0.31, "range": "0.40 eV, 108% of their mean size (0.40 eV without RPBE)", "signs": "agree"}, "rates": {"about": "By transition-state theory, at kT/h over the highest in free energy of the top and the two sides, with no tunnelling, diffusion or count of equivalent paths. Where two fragments meet, a constant is per site, and is to be multiplied by both coverages. The adsorbate's atoms vibrate harmonically on a rigid slab, with imaginary modes and those under 50 cm⁻¹ raised to that, which understates the entropy of what is loosely bound.", "°C": [200, 300, 400], "forward": {"rev-vdW-DF2_zero_point_change_to_the_top_eV": -0.05, "rev-vdW-DF2_prefactor_over_the_top_at_300_°C_per_s": "3.1e+12", "log10_rate_constant_per_s": {"rev-vdW-DF2": [6.9, 7.9, 8.6], "r²SCAN+rVV10": [2.7, 4.4, 5.7], "optB88-vdW": [7.5, 8.4, 9.0], "RPBE": [4.7, 6.1, 7.1], "range": [4.8, 4.0, 3.3], "range_without_RPBE": [4.8, 4.0, 3.3]}}, "backward": {"rev-vdW-DF2_zero_point_change_to_the_top_eV": -0.01, "rev-vdW-DF2_prefactor_over_the_top_at_300_°C_per_s": "1.9e+12", "log10_rate_constant_per_s": {"rev-vdW-DF2": [9.2, 9.8, 10.1], "r²SCAN+rVV10": [9.0, 9.6, 10.0], "optB88-vdW": [9.6, 10.0, 10.4], "RPBE": [7.3, 8.2, 8.8], "range": [2.3, 1.8, 1.6], "range_without_RPBE": [0.6, 0.4, 0.4]}}}, "in_rev-vdW-DF2": {"apart": {"Al(C2H5)Cl*": "Al to 4 Al and 1 Ru; Cl to 1 Al", "AlCl*": "Al to 2 Al; Cl to 1 Al", "C2H5*": "C to 1 Al"}, "along_the_path": {"before": {"eV_against_the_top_on_the_structures_mesh": -0.27, "parting_Al1–C2_Å": 2.23, "bonded": "Al to 4 Al and 1 Ru; C to 1 Al; Cl to 1 Al"}, "top": {"eV_against_the_top_on_the_structures_mesh": 0.0, "parting_Al1–C2_Å": 3.93, "bonded": "Al to 1 Al; C to 1 Al; Cl to 1 Al"}, "after": {"eV_against_the_top_on_the_structures_mesh": -0.24, "parting_Al1–C2_Å": 5.11, "bonded": "Al to 2 Al; C to 1 Al; Cl to 1 Al"}}, "at_the_top": {"bonds_to_the_slab_Å": {"Al1–Al(s)": [2.67], "C2–Al(s)": [2.03], "Cl9–Al(s)": [2.46]}, "own_bonds_Å": {"C2–H3": 1.11, "C2–H4": 1.11, "C2–C5": 1.53, "C5–H6": 1.1, "C5–H7": 1.1, "C5–H8": 1.11, "Al1–Cl9": 2.33}, "bader_charge_e": -1.28, "bader_charges_e": {"Al1": 0.43, "C2": -0.61, "H3": -0.06, "H4": -0.05, "C5": 0.01, "H6": -0.01, "H7": -0.03, "H8": -0.06, "Cl9": -0.91}, "work_function_eV": {"clean": 3.36, "with_it": 3.81}, "largest_move_of_a_slab_atom_Å": 0.31, "wavenumbers_cm-1": "37i 58 68 76 108 137 148 164 212 228 308 436 564 866 906 981 1134 1194 1338 1378 1428 1442 2862 2866 2898 2928 2953", "structure_Å": "Al1 0.00 0.00 2.55; C2 -1.49 3.63 2.33; H3 -1.27 2.65 2.80; H4 -2.55 3.83 2.57; C5 -0.61 4.71 2.97; H6 -0.72 4.79 4.06; H7 0.46 4.53 2.77; H8 -0.85 5.71 2.56; Cl9 1.51 1.78 2.55; Al(s) -0.53 -0.69 0.02; Al(s) -1.36 3.48 0.31; Al(s) 1.19 1.82 0.12"}}, "run_times": ["a search for a fragment's poses with the learned potential PET-MAD (93 atoms): 549 s on 16 vCPUs (AMD EPYC).", "a search for a step's saddles with the learned potential PET-MAD (93 atoms): 1,778 s on 16 vCPUs (AMD EPYC).", "rev-vdW-DF2 search for a saddle and its ends in our DFT code, with the learned potential PET-MAD choosing the steps, 2 runs (93 atoms): 307 to 1,353 s each on 16 vCPUs (AMD EPYC).", "rev-vdW-DF2 relaxation of a slab in our DFT code (84 atoms): 28 s on 16 vCPUs (AMD EPYC).", "rev-vdW-DF2 single point on a slab in our DFT code, with a search for lower electronic states, 3 runs (84 to 93 atoms): 16 to 307 s each on 16 vCPUs (AMD EPYC).", "r²SCAN+rVV10 single point on a slab in our DFT code, with a search for lower electronic states, 2 runs (84 to 93 atoms): 105 to 153 s each on 16 vCPUs (AMD EPYC).", "optB88-vdW single point on a slab in our DFT code, with a search for lower electronic states, 2 runs (84 to 93 atoms): 30 to 43 s each on 16 vCPUs (AMD EPYC).", "RPBE single point on a slab in our DFT code, with a search for lower electronic states, 2 runs (84 to 93 atoms): 25 to 140 s each on 16 vCPUs (AMD EPYC, Intel Xeon).", "searches for saddles and their ends with a learned potential, and not DFT (93 atoms): 32 s on one shared H100.", "rev-vdW-DF2 force constants of an adsorbate by finite differences in our DFT code, 2 runs (93 atoms): 331 to 392 s each on 16 vCPUs (AMD EPYC)."]}